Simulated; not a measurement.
{"formula": "Mg3PdIn3Ge2", "space_group": "P-62m", "property": "relaxed structure and formation energy", "method": {"name": "r²SCAN", "program": "dft", "known_error": "On alloys and other crystals with few anions or none in our tests, it missed measured formation enthalpies by 0.05 eV per atom and volumes by 1.5% on average. Its competing phases and elements may have used any of our builds. Put on one zero, their energies agreed within 0.13 meV per atom in nine of ten, but about one magnetic run in fifty ended in another state."}, "notes": ["A learned potential took the relaxation's first steps, and DFT finished it. No distortion of lower symmetry was looked for, except any that an order of spins or orbitals brings, so the crystal may be unstable against one.", "The hull is built from a list of measured and predicted phases of these elements, in the same method. Most of those were relaxed by a learned potential and then loosely by DFT, which in a few left the potential's cell as it was.", "In our tests the cohesive energies of 22 transition metals missed by 0.4 eV per atom on average, and a compound carries its elements' errors in proportion.", "The states at the Fermi level are averaged over about 0.1 eV.", "Our list of phases has no other structure of this formula, so none was compared."], "values": {"formation_energy_eV_per_atom": -0.244, "energy_above_hull_meV_per_atom": 101, "cohesive_energy_eV_per_atom": 2.93, "band_gap_eV": 0.0, "states_at_fermi_level_per_eV_per_atom": 0.17, "unenhanced_sommerfeld_coefficient_mJ_per_K2_per_mol_of_atoms": 0.41, "density_g_per_cm3": 6.02, "volume_Å3_per_atom": 20.52, "magnetic_order": "none", "dimensions_of_bonding": 3, "is_polar": false, "nearest_neighbours_Å": {"In–Ge": 2.73, "Pd–In": 2.76, "Mg–Pd": 2.83}, "neighbours": {"Mg": "1 Pd at 2.83 Å, 4 Ge at 3.02 Å and 6 In (4 at 3.23 and 2 at 3.26 Å)", "Pd": "6 In at 2.76 Å and 3 Mg at 2.83 Å", "In": "2 Ge at 2.73 Å, 2 Pd at 2.76 Å, 2 In at 3.20 Å and 6 Mg (4 at 3.23 and 2 at 3.26 Å)", "Ge": "3 In at 2.73 Å and 6 Mg at 3.02 Å"}, "shortest_distances_of_other_pairs_Å": {"Mg–Mg": 3.85}, "lowest_mixture_of_other_formulas": [{"formula": "Mg2Ge", "space_group": "Fm-3m", "share_of_atoms": 0.5, "formation_energy_eV_per_atom": -0.351, "structure_is_from": "the Materials Project"}, {"formula": "Pd3In7", "space_group": "Im-3m", "share_of_atoms": 0.37, "formation_energy_eV_per_atom": -0.458, "structure_is_from": "the Materials Project"}, {"formula": "In", "share_of_atoms": 0.074}, {"formula": "Ge", "share_of_atoms": 0.056}], "energy_above_that_mixture_meV_per_atom": 101}, "structure": {"cell": {"a": 7.21, "c": 4.101}, "sites": [["Mg", "3f", 0.3927, 0, 0], ["Pd", "1a", 0, 0, 0], ["In", "3g", 0.7441, 0, 0.5], ["Ge", "2d", "1/3", "2/3", 0.5]], "relaxed_in": "r²SCAN", "before_relaxation": {"source": "a guess, made by putting other elements into a known structure and scaling its cell", "space_group": "P-62m", "cell": {"a": 7.083, "c": 4.242}, "sites": [["Mg", "3f", 0.415, 0, 0], ["Pd", "1a", 0, 0, 0], ["In", "3g", 0.7548, 0, 0.5], ["Ge", "2d", "1/3", "2/3", 0.5]]}}, "notes_on_the_results": {"notes": ["The formation energy is relative to hcp Mg, fcc Pd (ferromagnetic in r²SCAN, unlike the real metal; the moments lower that metal by about 10 meV per Pd atom), tetragonal In and diamond Ge.", "No moments survive from a start with parallel spins."]}, "run_times": {"relaxation_and_ground_state": ["The learned potential PET-MAD, first guess at the structure, which DFT may not use (9 atoms): 12 s on 4 vCPUs (Intel Xeon).", "r²SCAN single point, 4 runs (9 atoms): from 11 s (225 k-points, light settings) to 21 s (588 k-points) on 4 vCPUs (AMD EPYC), summing to 66 s.", "r²SCAN relaxation (9 atoms, 225 k-points, 6 steps): 26 s on 4 vCPUs (AMD EPYC).", "r²SCAN relaxation (9 atoms, 588 k-points, 4 steps): 12 s on 16 vCPUs (AMD EPYC).", "r²SCAN single point with band energies (9 atoms, 360 k-points, bands at 120 k-points): 12 s on 16 vCPUs (AMD EPYC).", "Together these used 13 vCPU-minutes."]}}